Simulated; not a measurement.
{"title": "On MnCl₂(10-14), one Mn atom takes 2 CF₃COO in exchange for the surface's halide", "sort": "ligand exchange", "process": "A model of a step in thermal atomic layer etching. Materials and reagents are varied systematically, so this pair needn't be a known or workable etch.", "surface": "MnCl₂(10-14). The reacting atom is one of the top Mn atoms, chosen for its low coordination. It starts with 5 Cl as neighbours, of which no Cl is terminal.", "notation": "Each energy is that of its equation's right side less the left, so it's negative where energy is released. What isn't in square brackets is a gas.", "series": [{"series": "On chlorides, heavier halides and chlorinated surfaces, a metal atom takes 2 CF₃COO in exchange for the surface's halide", "what_changes": "the surface", "here": "MnCl₂(10-14)"}, {"series": "On the (10-14) face of a dichloride of the CdCl₂ type, a metal atom takes 2 CF₃COO in exchange for the surface's halide", "what_changes": "the compound", "here": "MnCl₂"}, {"series": "On MnCl₂(10-14), one Mn atom takes 2 of an anionic ligand in exchange for the surface's halide", "what_changes": "the ligand", "here": "CF₃COO"}, {"series": "On MnCl₂(10-14), one Mn atom takes one CF₃COO after another", "what_changes": "their number", "here": 2}, {"series": "On chlorides, heavier halides and chlorinated surfaces, a metal atom takes as many CF₃COO as its valence", "what_changes": "the surface", "here": "MnCl₂(10-14)"}], "method": {"slab": "The slab was cut from the crystal, at r²SCAN+rVV10's lattice, as a stoichiometric and nonpolar one whose ending the learned potential PET-MAD chose. Both its sides were relaxed in r²SCAN+rVV10 before its lowest atoms were held. Its ions start in high spin, all parallel. The searches for lower electronic states keep that order, and no Hubbard U is used. For this record DFT relaxed all but the 18 held atoms of the slab's 72 (Mn₂₄Cl₄₈), in a periodic cell of 13.15 by 13.15 Å at 66° (1.58 nm²) that is 27.5 Å high.", "dft": "Plane-wave PAW DFT in our DFT code, with a cutoff of 570 eV (around which the plane waves fade out), the Γ point alone, Gaussian smearing of 0.02 eV and a dipole correction. Each gas is one molecule in a box, at the same cutoff. Structures were converged on r²SCAN+rVV10's own forces, to 0.03 eV/Å unless a doubt says otherwise, by our optimiser, in which a learned potential only chooses the next point. Each energy is then a single point with a search for lower electronic states, magnetic ones included. The values in HSE06-D3(BJ), rev-vdW-DF2, RPBE and ωB97M-V are such single points on r²SCAN+rVV10's structures, and not those methods' own minima or saddles. RPBE has no dispersion term, so can put a state that dispersion binds, as it does a large adsorbed molecule, far too high.", "search": "Each changed surface was searched with the potential PET-MAD-S 1.6, learned from r²SCAN without spin, with D3(BJ) added, in 144 to 480 relaxations from random starts, short hot dynamics, ligands placed anew and hops of anions. That potential was shown Mg in place of Mn. The lowest forms were then annealed and ranked again by a second learned potential, for further starts. Only forms in which every ligand is whole and bonded to the reacting atom, and no other metal atom has moved by over 1.6 Å, were counted. Those counts include a deeper search, from new starts and with more moves of anions, for the surface with 2 CF₃COO on its Mn atom and 2 Cl fewer and the surface without its Mn atom and 2 Cl. The vacancy was also searched without the limit on moves, which gained 0.1 eV at most. Molecules' shapes and spins were searched with the learned potential OrbMol-v2. DFT relaxed the lowest one or few of each, and its own lowest is given. A lower form may exist.", "crystal": "The bulk crystal is MnCl₂ in the space group R-3m, relaxed in r²SCAN+rVV10, with a 7×7×7 mesh of k-points. It starts as a ferromagnet, and its largest moment in μB ends at 4.6 in HSE06-D3(BJ), 4.6 in RPBE, 4.5 in rev-vdW-DF2, 4.6 in r²SCAN+rVV10 and 4.6 in ωB97M-V."}, "known_errors": ["This sort missed our check against the temperatures at which chlorosilanes and TiCl₄ begin to etch fluoride powders, which tests only an order. Over 17 cases, the energy of an atom's whole removal from one flat face in r²SCAN+rVV10 put 28 of 38 like pairs (74%) in the measured order, where the mark was 75% and chance gives 50%. Those cases rest on seven slabs, and no other ligand or sort of surface was tested.", "A search with twice the effort and another seed led DFT to a form of one of the changed surfaces over 0.1 eV lower in 11 of 46 repeated cases (by up to 1.33 eV). Those repeats were made without any deeper search. On halides, slabs with 1.5 to 2.1 times the atoms changed 12 cases' energies by 0.076 eV on average (2.1% of their mean size), and by at most 0.22. VASP, on the same structures and where it found the same total moments, changed 26 cases' energies by 0.035 eV on average (1.3% of their mean size), and by at most 0.18. A finer k-mesh changed 24 cases' energies by 0.007 eV on average (0.2% of their mean size), and by at most 0.08.", "With two or more ligands on the atom, one search alone can miss a far lower form. ", "Molecules and crystals passed our check of the changes between like cases, against measured or tabulated enthalpies, which include the vibrations that these energies lack. r²SCAN+rVV10's mean errors, with their shares of the enthalpies' mean size, were 0.17 eV (5%) for 19 sublimations of halides, 0.10 eV (9%) for 13 gaseous dimers and adducts, 0.31 eV (33%) for 9 gas reactions that each exchange two to four F for Cl (half of it from InF₃ alone) and 0.33 eV (35%) for 4 reactions that form gaseous acetylacetonates. In the first two groups its values mostly lie above the enthalpies. On r²SCAN+rVV10's structures the four shares were 4, 8, 50 and 52% in HSE06-D3(BJ); 11, 10, 39 and 46% in rev-vdW-DF2; 43, 42, 41 and 53% in RPBE; 4, 5, 35 and 24% in ωB97M-V.", "Energies are electronic ones, extrapolated to no smearing, with no zero-point, thermal or entropy terms and no spin–orbit coupling. They hold for this slab and coverage, and the slab's size wasn't varied for this case.", "These are differences between minima. No barrier was calculated, nor any decomposition of the ligands, and each gas is the one written molecule, though some would condense or form larger ones."], "values": [{"quantity": "energy to take up the last ligand from its acid", "definition": "[the surface with 1 CF₃COO on its Mn atom and 1 Cl fewer] + CF₃COOH → [the surface with 2 CF₃COO on its Mn atom and 2 Cl fewer] + HCl", "eV": {"r²SCAN+rVV10": 0.12, "HSE06-D3(BJ)": 0.28, "rev-vdW-DF2": 0.19, "RPBE": 0.57, "ωB97M-V": 0.16}, "agreement": "The 4 methods with dispersion agree on the sign, and span 0.16 eV, or 133% of r²SCAN+rVV10's value. RPBE, without dispersion, has the same sign as r²SCAN+rVV10."}, {"quantity": "energy for the atom to leave with its ligands", "definition": "[the surface with 2 CF₃COO on its Mn atom and 2 Cl fewer] → [the surface without its Mn atom and 2 Cl] + Mn(CF₃COO)₂", "eV": {"r²SCAN+rVV10": 2.95, "HSE06-D3(BJ)": 2.85, "rev-vdW-DF2": 2.33, "RPBE": 0.33, "ωB97M-V": 3.08}, "agreement": "The 4 methods with dispersion agree on the sign, and span 0.75 eV, or 25% of r²SCAN+rVV10's value. RPBE, without dispersion, has the same sign as r²SCAN+rVV10."}, {"quantity": "energy for the atom to leave as its plain halide", "definition": "[the starting surface] → [the surface without its Mn atom and 2 Cl] + MnCl₂", "eV": {"r²SCAN+rVV10": 2.81, "HSE06-D3(BJ)": 3.01, "rev-vdW-DF2": 2.31, "RPBE": 1.07, "ωB97M-V": 3.09}, "agreement": "The 4 methods with dispersion agree on the sign, and span 0.78 eV, or 28% of r²SCAN+rVV10's value. RPBE, without dispersion, has the same sign as r²SCAN+rVV10."}, {"quantity": "energy of the whole removal from this site", "definition": "[the starting surface] + 2 CF₃COOH → [the surface without its Mn atom and 2 Cl] + Mn(CF₃COO)₂ + 2 HCl", "eV": {"r²SCAN+rVV10": 3.13, "HSE06-D3(BJ)": 3.4, "rev-vdW-DF2": 2.7, "RPBE": 1.64, "ωB97M-V": 3.34}, "agreement": "The 4 methods with dispersion agree on the sign, and span 0.70 eV, or 22% of r²SCAN+rVV10's value. RPBE, without dispersion, has the same sign as r²SCAN+rVV10."}, {"quantity": "energy of the whole removal from the bulk crystal", "definition": "[one Mn atom's share of the bulk crystal] + 2 CF₃COOH → Mn(CF₃COO)₂ + 2 HCl", "eV": {"r²SCAN+rVV10": 2.61, "HSE06-D3(BJ)": 2.8, "rev-vdW-DF2": 2.29, "RPBE": 1.44, "ωB97M-V": 2.72}, "agreement": "The 4 methods with dispersion agree on the sign, and span 0.51 eV, or 20% of r²SCAN+rVV10's value. RPBE, without dispersion, has the same sign as r²SCAN+rVV10."}], "states": {"about": "All of these are r²SCAN+rVV10's, unless a key names another method. An atom's number is its place in the cell, and a bonded neighbour is any atom within about 1.3 times the sum of the covalent radii. Atoms' moments are Hirshfeld's. A slab's gap and edges are those of the whole thin slab at its k-points, surface states and underside included, so they aren't the material's own. Where a molecule has no bound empty level, its LUMO is a state of its box. The dipole is the whole cell's, and is positive where its positive end is on top. Numbers differ from state to state. Positions are those of the reacting atom, its ligands and their bonded neighbours, or of the atoms around a vacancy, with the vacuum along +z.", "each": [{"state": "the starting surface", "formula": "Mn₂₄Cl₄₈", "bonded_neighbours_Å": {"Mn10": "Cl62 2.41, Cl61 2.41, Cl28 2.46, Cl59 2.59, Cl60 2.59"}, "bonds_that_tie_it_to_the_surface_Å": {"Mn10": [2.41, 2.41, 2.46, 2.59, 2.59]}, "bader_charges_e": {"Mn10": 1.41}, "moments_muB": {"cell": 120.0, "Mn10": 4.63, "sizes on the other Mn": "4.61 to 4.63"}, "gap_eV": {"r²SCAN+rVV10": 2.5, "HSE06-D3(BJ)": 4.2}, "band_edges_from_the_vacuum_eV": {"r²SCAN+rVV10": {"highest_filled": -6.2, "lowest_empty": -3.71}, "HSE06-D3(BJ)": {"highest_filled": -7.09, "lowest_empty": -2.89}}, "dipole_e_Å": 0.0, "positions_Å": "Mn10 12.88 0.41 13.81; Cl28 13.06 0.14 11.37; Cl59 15.41 -0.12 13.95; Cl60 12.34 -2.12 13.95; Cl61 13.61 2.65 14.31; Cl62 10.54 0.65 14.31"}, {"state": "the surface with 1 CF₃COO on its Mn atom and 1 Cl fewer", "formula": "Mn₂₄C₂O₂Cl₄₇F₃", "other_starts_relaxed_by_dft_lie_higher_by_eV": [0.0, 0.09, 0.12], "bonded_neighbours_Å": {"Mn10": "O72 2.10, Cl61 2.37, Cl60 2.45, Cl28 2.48, Cl59 2.63"}, "bonds_that_tie_it_to_the_surface_Å": {"Mn10": [2.37, 2.45, 2.48, 2.63]}, "ligands'_bonds_to_metal_atoms_Å": ["CF₃COO: O72–Mn10 2.10, O78–Mn22 2.31, O78–Mn23 2.18"], "rise_from_its_starting_place_Å": 0.24, "bader_charges_e": {"Mn10": 1.45, "O72": -1.25, "O78": -1.31, "sum over the ligands": -0.84}, "moments_muB": {"cell": 120.0, "Mn10": 4.61, "sizes on the other Mn": "4.60 to 4.63"}, "gap_eV": {"r²SCAN+rVV10": 2.47, "HSE06-D3(BJ)": 4.2}, "dipole_e_Å": -0.08}, {"state": "the surface with 2 CF₃COO on its Mn atom and 2 Cl fewer", "formula": "Mn₂₄C₄O₄Cl₄₆F₆", "other_starts_relaxed_by_dft_lie_higher_by_eV": [0.0, 0.0, 0.09], "bonded_neighbours_Å": {"Mn10": "O77 2.10, O84 2.10, Cl60 2.41, Cl59 2.52, Cl28 2.52"}, "bonds_that_tie_it_to_the_surface_Å": {"Mn10": [2.41, 2.52, 2.52]}, "ligands'_bonds_to_metal_atoms_Å": ["CF₃COO: O71–Mn15 2.02, O77–Mn10 2.10", "CF₃COO: O78–Mn24 2.15, O84–Mn10 2.10"], "rise_from_its_starting_place_Å": 0.49, "bader_charges_e": {"Mn10": 1.49, "O71": -1.3, "O77": -1.23, "O78": -1.3, "O84": -1.26, "sum over the ligands": -1.64}, "moments_muB": {"cell": 120.0, "Mn10": 4.6, "sizes on the other Mn": "4.59 to 4.63"}, "gap_eV": {"r²SCAN+rVV10": 2.38, "HSE06-D3(BJ)": 4.16}, "band_edges_from_the_vacuum_eV": {"r²SCAN+rVV10": {"highest_filled": -6.25, "lowest_empty": -3.87}, "HSE06-D3(BJ)": {"highest_filled": -7.23, "lowest_empty": -3.07}}, "dipole_e_Å": -0.15, "positions_Å": "Mn10 13.36 0.51 14.30; Mn15 9.65 -1.90 13.81; Mn24 12.46 -2.37 11.61; Cl28 13.07 0.08 11.83; Cl59 15.83 0.07 14.05; Cl60 13.83 2.87 14.19; O71 10.54 -0.20 14.43; C72 10.79 0.52 15.44; C73 9.60 0.84 16.38; F74 9.24 -0.29 17.03; F75 9.90 1.76 17.28; F76 8.54 1.26 15.67; O77 11.90 0.96 15.74; O78 11.87 -2.62 13.66; C79 12.49 -2.36 14.74; C80 11.96 -3.13 15.97; F81 12.69 -2.93 17.05; F82 11.83 -4.43 15.76; F83 10.71 -2.63 16.22; O84 13.36 -1.51 14.92"}, {"state": "CF₃COOH", "formula": "C₂HO₂F₃", "bonded_neighbours_Å": {"H1": "O2 0.97"}, "bader_charges_e": {"H1": 0.61, "O8": -1.18}}, {"state": "HCl", "formula": "HCl", "bonded_neighbours_Å": {"H1": "Cl2 1.28"}, "bader_charges_e": {"H1": 0.29, "Cl2": -0.29}}, {"state": "the surface without its Mn atom and 2 Cl", "formula": "Mn₂₃Cl₄₆", "bonded_neighbours_Å": {"Cl27": "Mn22 2.41, Mn23 2.41", "Cl58": "Mn21 2.30, Mn22 2.53", "Cl59": "Mn14 2.30, Mn23 2.53", "Mn22": "Cl27 2.41, Cl58 2.53, Cl52 2.53, Cl57 2.61, Cl48 2.61, Cl46 2.66", "Mn23": "Cl27 2.41, Cl59 2.53, Cl52 2.53, Cl44 2.61, Cl55 2.61, Cl50 2.66", "Mn21": "Cl58 2.30, Cl63 2.35, Cl57 2.43, Cl56 2.44", "Mn14": "Cl59 2.30, Cl60 2.35, Cl44 2.43, Cl45 2.44"}, "moments_muB": {"cell": 115.0, "sizes on the other Mn": "4.60 to 4.63"}, "gap_eV": {"r²SCAN+rVV10": 2.47, "HSE06-D3(BJ)": 4.17}, "dipole_e_Å": 0.17, "positions_Å": "Mn14 9.83 -2.12 13.86; Mn21 16.43 2.19 13.86; Mn22 15.44 -0.28 11.58; Mn23 12.49 -2.21 11.58; Cl27 13.07 0.13 11.41; Cl58 15.49 0.10 14.08; Cl59 12.12 -2.10 14.08"}, {"state": "Mn(CF₃COO)₂", "formula": "MnC₄O₄F₆", "bonded_neighbours_Å": {"Mn1": "O9 2.09, O2 2.09, O8 2.10, O15 2.10, C3 2.39, C10 2.39"}, "bader_charges_e": {"Mn1": 1.5, "O2": -1.23, "O8": -1.23, "O9": -1.23, "O15": -1.23}, "moments_muB": {"molecule": 5.0, "Mn1": 4.67}, "homo_lumo_gap_eV": {"r²SCAN+rVV10": 4.05, "HSE06-D3(BJ)": 5.87}, "positions_Å": "Mn1 8.20 10.43 9.64; O2 9.01 12.30 10.14; C3 8.02 12.46 10.90; C4 7.94 13.76 11.71; F5 8.94 13.79 12.61; F6 8.07 14.82 10.91; F7 6.79 13.87 12.36; O8 7.12 11.59 11.02; O9 7.78 9.38 7.88; C10 8.39 8.40 8.40; C11 8.49 7.10 7.58; F12 7.26 6.61 7.36; F13 9.05 7.35 6.39; F14 9.21 6.18 8.20; O15 8.90 8.46 9.55"}, {"state": "MnCl₂", "formula": "MnCl₂", "bonded_neighbours_Å": {"Mn1": "Cl2 2.16, Cl3 2.16"}, "bader_charges_e": {"Mn1": 1.31, "Cl3": -0.66}, "moments_muB": {"molecule": 5.0, "Mn1": 4.75, "Cl2": 0.13, "Cl3": 0.13}}]}, "run_times": ["r²SCAN+rVV10 relaxation in our DFT code, with the learned potential PET-MAD choosing the steps, 11 runs (69 to 84 atoms): 179 to 1,145 s each on 16 vCPUs (AMD EPYC, Intel Xeon).", "r²SCAN+rVV10 single point in our DFT code, with a search for lower electronic states, 11 runs (69 to 84 atoms): 123 to 539 s each on 16 vCPUs (AMD EPYC, Intel Xeon, Intel Xeon 6975P-C, Intel Xeon Platinum 8259CL).", "search for low forms with the learned potential PET-MAD and D3(BJ), 7 runs (69 to 84 atoms): 584 to 2,277 s each on 16 vCPUs (AMD EPYC, Intel Xeon).", "search for low forms with the learned potential PET-MAD and D3(BJ) (72 atoms): 858 s on 32 vCPUs (AMD EPYC).", "rev-vdW-DF2 single point in our DFT code, with a search for lower electronic states, 5 runs (69 to 84 atoms): 45 to 107 s each on 16 vCPUs (AMD EPYC, Intel Xeon, Intel Xeon 6975P-C).", "RPBE single point in our DFT code, with a search for lower electronic states, 5 runs (69 to 84 atoms): 33 to 111 s each on 16 vCPUs (AMD EPYC, Intel Xeon).", "HSE06-D3(BJ) single point in our DFT code, with a search for lower electronic states, 3 runs (69 to 72 atoms): 20 to 24 s each on one H200.", "ωB97M-V single point in our DFT code, with a search for lower electronic states, 2 runs (69 to 72 atoms): 53 to 66 s each on one H200.", "anneals by molecular dynamics, and relaxations with a learned potential, and not DFT, 4 runs (69 to 84 atoms): 26 to 120 s each on one shared H100.", "HSE06-D3(BJ) single point in our DFT code, with a search for lower electronic states, 2 runs (78 to 84 atoms): 24 to 32 s each on one H100.", "ωB97M-V single point in our DFT code, with a search for lower electronic states, 3 runs (69 to 84 atoms): 63 to 80 s each on one H100.", "search for a molecule's low forms with the learned potential OrbMol-v2, 4 runs (2 to 15 atoms): 9 to 110 s each on 8 vCPUs (AMD EPYC).", "r²SCAN+rVV10 relaxation of a molecule in our DFT code, with the learned potential OrbMol-v2 choosing the steps, 4 runs (2 to 15 atoms): 13 to 208 s each on 16 vCPUs (AMD EPYC, Intel Xeon).", "r²SCAN+rVV10 single point of a molecule in our DFT code, with a search for lower electronic states, 3 runs (2 to 8 atoms): 37 to 61 s each on 8 vCPUs (AMD EPYC).", "rev-vdW-DF2 single point of a molecule in our DFT code, with a search for lower electronic states, 3 runs (2 to 8 atoms): 21 to 35 s each on 8 vCPUs (AMD EPYC).", "RPBE single point of a molecule in our DFT code, with a search for lower electronic states, 3 runs (2 to 8 atoms): 9 to 20 s each on 8 vCPUs (AMD EPYC).", "HSE06-D3(BJ) single point of a molecule in our DFT code, with a search for lower electronic states, 2 runs (3 to 8 atoms): 15 s each on one H200.", "ωB97M-V single point of a molecule in our DFT code, with a search for lower electronic states, 2 runs (3 to 8 atoms): 19 to 23 s each on one H200.", "HSE06-D3(BJ) single point of a molecule in our DFT code, with a search for lower electronic states (2 atoms): 17 s on 8 vCPUs (AMD EPYC).", "ωB97M-V single point of a molecule in our DFT code, with a search for lower electronic states (2 atoms): 60 s on 8 vCPUs (AMD EPYC).", "r²SCAN+rVV10 single point of a molecule in our DFT code, with a search for lower electronic states (15 atoms): 188 s on 16 vCPUs (Intel Xeon Platinum 8488C).", "rev-vdW-DF2 single point of a molecule in our DFT code, with a search for lower electronic states (15 atoms): 90 s on 16 vCPUs (Intel Xeon).", "RPBE single point of a molecule in our DFT code, with a search for lower electronic states (15 atoms): 38 s on 16 vCPUs (AMD EPYC).", "HSE06-D3(BJ) single point of a molecule in our DFT code, with a search for lower electronic states (15 atoms): 14 s on one H100.", "ωB97M-V single point of a molecule in our DFT code, with a search for lower electronic states (15 atoms): 35 s on one H100.", "r²SCAN+rVV10 single point of the bulk crystal in our DFT code, with a search for lower electronic states (3 atoms): 7 s on 16 vCPUs (AMD EPYC).", "rev-vdW-DF2 single point of the bulk crystal in our DFT code, with a search for lower electronic states (3 atoms): 6 s on 16 vCPUs (AMD EPYC).", "RPBE single point of the bulk crystal in our DFT code, with a search for lower electronic states (3 atoms): 6 s on 16 vCPUs (AMD EPYC).", "HSE06-D3(BJ) single point of the bulk crystal in our DFT code, with a search for lower electronic states (3 atoms): 14 s on one H100.", "ωB97M-V single point of the bulk crystal in our DFT code, with a search for lower electronic states (3 atoms): 23 s on one H200."]}